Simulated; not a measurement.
{"formula": "Fe2GeO5", "space_group": "P-1", "property": "band gap", "method": {"name": "HSE06, without phonons or spin–orbit coupling", "program": "dft", "known_error": "In our tests on 44 magnetic insulators of 3d metals, HSE06 missed the measured gap, mostly an edge of absorption, by 0.7 eV on average, and was usually too wide."}, "notes": ["The least direct gap is taken within one spin.", "HSE06's band edges were sought on its k-mesh, at points where the ground state's bands lie at or near their edges, and where its own levels pointed to a narrower gap. So a place that symmetry doesn't fix is usually taken from those bands, and is only rough.", "Excitations within a partly filled d shell can absorb light far below this gap.", "Coordinates of k are in the reciprocal axes of the conventional cell.", "The remaining notes are on the crystal's structure and ground state.", "r²SCAN+U can choose the wrong magnetic order, or give one to a crystal that really has none."], "caution": "The crystal's structure or ground state is in some doubt; see the notes after the results.", "values": {"band_gap_eV": 2.96, "gap_type": "between opposite spins", "valence_top_at": "zone-boundary point k = (0, 0.5, 0)", "conduction_bottom_at": "zone-boundary point k = (0, 0.5, 0)", "least_direct_gap_eV": 3.25, "least_direct_gap_at": "near k = (−0.02, 0.39, 0.28)", "sizes_of_the_largest_moments_within_atomic_spheres_μB": {"Fe": 4.05, "O": 0.16}}, "structure": {"cell": {"a": 5.939, "b": 7.556, "c": 8.384, "alpha": 74.11, "beta": 90.43, "gamma": 78.92}, "sites": [["Fe", "2i", 0.0402, 0.3327, 0.2962], ["Fe", "2i", 0.1348, 0.905, 0.3827], ["Fe", "2i", 0.3308, 0.1131, 0.0795], ["Fe", "2i", 0.4503, 0.7049, 0.6984], ["Ge", "2i", 0.2101, 0.7035, 0.0626], ["Ge", "2i", 0.3163, 0.2889, 0.6662], ["O", "2i", 0.0337, 0.2948, 0.0566], ["O", "2i", 0.0706, 0.2827, 0.5522], ["O", "2i", 0.1378, 0.8775, 0.6301], ["O", "2i", 0.1632, 0.8949, 0.1497], ["O", "2i", 0.2614, 0.4982, 0.7281], ["O", "2i", 0.2591, 0.5014, 0.235], ["O", "2i", 0.3168, 0.1251, 0.3139], ["O", "2i", 0.3733, 0.1047, 0.8519], ["O", "2i", 0.4419, 0.7148, 0.9345], ["O", "2i", 0.4465, 0.7281, 0.4558]], "relaxed_in": "r²SCAN+U (U = 2.5 eV on Fe)", "starting_structure": "a calculated one from the Materials Cloud three-dimensional crystals database, as copied in the data set Massive Atomic Diversity"}, "ground_state": {"method": "r²SCAN+U", "program": "dft", "energy_above_hull_meV_per_atom": 28, "band_gap_eV": 2.0, "magnetic_order": "ferrimagnetic"}, "notes_on_the_results": {"notes": ["The valence top is in the spin of the positive moments, and the conduction bottom in the other.", "The remaining notes are on the crystal's structure and ground state.", "Its opposed Fe moments are equal, as in an antiferromagnet, and it counts as ferrimagnetic only because no symmetry relates their sites.", "In rougher runs, whose k-points may differ, another magnetic order has nearly the lowest one's energy, and a gap in r²SCAN+U that is about 0.3 eV wider."]}, "run_times": {"this_property": ["HSE06 single point with band energies (32 atoms, 24 k-points, bands at 5 k-points, spin-polarised): 1.9 min on 16 vCPUs (AMD EPYC)."]}}